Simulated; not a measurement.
{"material": "amorphous Al₀.₆Ga₀.₄O₀.₉₁N₀.₃₉ on GaN", "family": "amorphous insulators on GaN and silicon carbide", "design": {"channel": "GaN", "host": "Al", "guest": "Ga", "share": 0.4, "nitrogen": 0.3}, "what": "one cell of amorphous Al₀.₆Ga₀.₄O₀.₉₁N₀.₃₉", "formula": "Al33Ga22N21O51", "method": "Quenched from the melt with the learned potential PET-MAD, which also gave the vibrations, and relaxed with its cell in r²SCAN (our DFT code). The gap with vibrations is from one snapshot, so its difference from the gap at rest is noisy. A gap is at Γ. It passes over one filled level for every 20 anions, and up to as many empty ones that are spread over fewer than ten atoms. The optical permittivity is from r²SCAN in VASP.", "check_against_measurements": {"summary": "Barriers for holes were compared with 18 photoemission values from three groups, mostly of simple oxides on GaN. A change of insulator within one group's values was 0.63 eV off, against 1.03 eV for predicting no change, but among the metal oxides alone it was hardly better than predicting no change. Barriers for electrons failed the same check (1.6 eV off, no better than no change), and oxynitrides, the interface's own dipole and the other properties are unchecked.", "properties": {"barrier for holes": {"bar": "missed, with an error in a change of 0.63 eV, where 0.5 was allowed and predicting no change gives 1.03", "least_change_taken_as_resolved": "0.65 eV"}}, "failed": {"barrier for electrons": "an error in a change of 1.63 eV, against a bar of 0.50 and 1.60 for predicting no change"}}, "known_limit": "Against 12 measured cases on GaN and SiC, ten of this method's conduction edges were within about 0.8 eV, as often high as low. MgO's was about 3 eV too low, and that of an oxide of Al and Ti 1.5 eV too high. So a change in the barrier for electrons between insulators was no better than predicting none.", "caveats": ["By our own rule, a cell is partly crystallised if its cations' strongest Bragg peak is over half a perfect crystal's. Glassy ones have 0.15 to 0.4 of it, and some lie between.", "The hybrid's gaps of these glasses can miss those of real films by about 2 eV either way. Silica's is 9.9 eV against a measured 8.9 (Afanas'ev and Stesmans, 2000), and MgO's barriers on GaN are 2.3 eV for holes and 0.1 for electrons, against a measured 1.2 and 2.8 (Supardan and colleagues, 2019)."], "quench_ps": 13.8, "partly_crystallised": false, "density_g_cm3": 3.573, "optical_permittivity_zz": 3.247, "gap_ev": {"r2scan": 2.553, "hse06": 3.465, "dielectric_dependent_pbe0": 4.697, "dielectric_dependent_pbe0_with_vibrations": 4.343}, "cations": {"Al": {"anions_around": 4.212, "median_bond_angstrom": 1.817}, "Ga": {"anions_around": 3.955, "median_bond_angstrom": 1.912}}, "largest_force_left_ev_angstrom": 0.008, "structure_from_learned_potential": {"lattice_angstrom": [[11.83, 0.0, 0.0], [0.0, 11.83, 0.0], [0.0, 0.0, 11.83]], "sites_fractional": [["Ga", 0.4523, 0.2726, 0.9856], ["O", 0.7207, 0.9784, 0.8081], ["N", 0.1553, 0.3952, 0.7343], ["O", 0.7637, 0.176, 0.2818], ["N", 0.483, 0.7194, 0.2185], ["O", 0.1579, 0.9242, 0.2108], ["O", 0.1479, 0.9315, 0.7763], ["Ga", 0.2916, 0.4123, 0.6428], ["N", 0.2283, 0.0744, 0.4075], ["Ga", 0.4618, 0.9581, 0.686], ["O", 0.2422, 0.5909, 0.6028], ["N", 0.4303, 0.2905, 0.6595], ["N", 0.8322, 0.3521, 0.945], ["N", 0.6514, 0.4678, 0.7847], ["Al", 0.9289, 0.8928, 0.0877], ["O", 0.1993, 0.0648, 0.9406], ["Al", 0.3449, 0.2063, 0.761], ["Al", 0.9705, 0.1204, 0.4753], ["Ga", 0.8084, 0.8735, 0.7271], ["Ga", 0.7266, 0.916, 0.2438], ["O", 0.646, 0.3014, 0.6037], ["Ga", 0.951, 0.2471, 0.9722], ["Ga", 0.2164, 0.1976, 0.0167], ["Al", 0.1022, 0.3932, 0.4636], ["Al", 0.5359, 0.0022, 0.355], ["Ga", 0.6246, 0.6845, 0.2847], ["Al", 0.8846, 0.5043, 0.6331], ["Ga", 0.3826, 0.7587, 0.3302], ["O", 0.3234, 0.9323, 0.6035], ["Al", 0.7994, 0.4571, 0.2921], ["Al", 0.7964, 0.3955, 0.8006], ["Al", 0.6799, 0.8509, 0.498], ["Ga", 0.1916, 0.3923, 0.8867], ["O", 0.8704, 0.5385, 0.7794], ["Ga", 0.2809, 0.9315, 0.4486], ["Ga", 0.2031, 0.188, 0.5149], ["Al", 0.1045, 0.7867, 0.2806], ["N", 0.3405, 0.8764, 0.0263], ["O", 0.5035, 0.6352, 0.9018], ["O", 0.0039, 0.109, 0.3233], ["Ga", 0.9601, 0.8454, 0.5098], ["N", 0.3838, 0.0539, 0.7878], ["Al", 0.7869, 0.2918, 0.5525], ["N", 0.5749, 0.977, 0.2033], ["Ga", 0.0315, 0.316, 0.6725], ["O", 0.5892, 0.8921, 0.6146], ["Al", 0.0666, 0.5181, 0.2835], ["N", 0.7526, 0.7601, 0.2406], ["O", 0.6102, 0.7209, 0.4567], ["N", 0.5664, 0.3694, 0.0195], ["Al", 0.4185, 0.6201, 0.7756], ["Al", 0.547, 0.4105, 0.6758], ["O", 0.3912, 0.6323, 0.4333], ["Al", 0.7115, 0.1156, 0.4047], ["Al", 0.1472, 0.0689, 0.2757], ["N", 0.9488, 0.1135, 0.8913], ["O", 0.1925, 0.5291, 0.9579], ["N", 0.5608, 0.8745, 0.9935], ["O", 0.04, 0.365, 0.3286], ["Al", 0.196, 0.6628, 0.8971], ["O", 0.7831, 0.4131, 0.1514], ["O", 0.7304, 0.5749, 0.9686], ["Al", 0.5846, 0.7791, 0.7148], ["Al", 0.7425, 0.6031, 0.8177], ["O", 0.1581, 0.7252, 0.0238], ["O", 0.8122, 0.8402, 0.5729], ["O", 0.0993, 0.3002, 0.9808], ["Ga", 0.5773, 0.0506, 0.0634], ["Al", 0.1038, 0.6081, 0.6499], ["Al", 0.6941, 0.5057, 0.476], ["Ga", 0.5875, 0.5014, 0.9357], ["O", 0.6772, 0.5406, 0.3307], ["O", 0.0033, 0.989, 0.5324], ["O", 0.9605, 0.5714, 0.0423], ["O", 0.0218, 0.5026, 0.5778], ["Ga", 0.8072, 0.0517, 0.916], ["O", 0.4283, 0.9055, 0.3898], ["O", 0.3205, 0.7101, 0.8402], ["Al", 0.1024, 0.5845, 0.0796], ["O", 0.7808, 0.5776, 0.5666], ["Al", 0.5076, 0.6309, 0.5201], ["O", 0.9142, 0.5585, 0.2906], ["O", 0.1234, 0.6456, 0.2231], ["Ga", 0.4899, 0.8532, 0.1349], ["O", 0.4971, 0.6749, 0.6598], ["O", 0.4079, 0.4828, 0.7302], ["O", 0.1737, 0.1878, 0.1741], ["Ga", 0.5159, 0.2218, 0.5469], ["O", 0.5596, 0.4928, 0.5407], ["Al", 0.8423, 0.4925, 0.0317], ["O", 0.819, 0.9024, 0.9892], ["N", 0.2291, 0.7823, 0.3889], ["Al", 0.4355, 0.7892, 0.9254], ["N", 0.3136, 0.2826, 0.9055], ["O", 0.822, 0.1561, 0.5017], ["Al", 0.2435, 0.6348, 0.4584], ["O", 0.8619, 0.9904, 0.1822], ["O", 0.0991, 0.6759, 0.7866], ["N", 0.8712, 0.3465, 0.6716], ["O", 0.2283, 0.1518, 0.6701], ["O", 0.9792, 0.7859, 0.1718], ["N", 0.0497, 0.2461, 0.5307], ["O", 0.9467, 0.8843, 0.7891], ["O", 0.0533, 0.9223, 0.009], ["O", 0.4785, 0.8437, 0.7914], ["Al", 0.062, 0.8139, 0.7378], ["Al", 0.0608, 0.006, 0.8862], ["N", 0.5563, 0.1371, 0.431], ["Al", 0.2516, 0.01, 0.7084], ["Al", 0.8924, 0.7091, 0.2664], ["O", 0.1123, 0.4473, 0.1556], ["Al", 0.0728, 0.3078, 0.1897], ["O", 0.1507, 0.53, 0.4072], ["N", 0.7149, 0.7515, 0.7899], ["N", 0.6912, 0.9604, 0.3949], ["Ga", 0.3633, 0.0175, 0.9469], ["O", 0.9516, 0.2325, 0.1348], ["O", 0.245, 0.3474, 0.5038], ["Ga", 0.7095, 0.3017, 0.0439], ["N", 0.442, 0.1258, 0.0332], ["Ga", 0.6922, 0.8434, 0.923], ["Al", 0.1854, 0.8679, 0.0654], ["O", 0.7845, 0.3886, 0.4322], ["O", 0.0493, 0.7508, 0.6032], ["Al", 0.8884, 0.1307, 0.2255], ["O", 0.7066, 0.1379, 0.0154], ["O", 0.981, 0.7739, 0.376]]}, "structure_after_r2scan": {"lattice_angstrom": [[11.755, -0.038, 0.029], [-0.038, 11.581, -0.14], [0.029, -0.14, 12.066]], "sites_fractional": [["Ga", 0.4534, 0.2753, 0.9813], ["O", 0.7223, 0.981, 0.8107], ["N", 0.155, 0.4103, 0.7352], ["O", 0.7654, 0.1828, 0.2808], ["N", 0.4765, 0.716, 0.2204], ["O", 0.16, 0.925, 0.2118], ["O", 0.1504, 0.9248, 0.7787], ["Ga", 0.3007, 0.413, 0.6397], ["N", 0.2316, 0.0788, 0.406], ["Ga", 0.4579, 0.9556, 0.6869], ["O", 0.2463, 0.585, 0.6078], ["N", 0.4288, 0.2895, 0.6563], ["N", 0.8333, 0.3531, 0.9424], ["N", 0.6554, 0.4686, 0.7841], ["Al", 0.9256, 0.8884, 0.0883], ["O", 0.1981, 0.0584, 0.9454], ["Al", 0.3463, 0.2067, 0.7597], ["Al", 0.971, 0.1198, 0.4701], ["Ga", 0.8126, 0.8767, 0.7271], ["Ga", 0.7216, 0.9134, 0.2417], ["O", 0.645, 0.3003, 0.6027], ["Ga", 0.953, 0.2483, 0.9732], ["Ga", 0.2172, 0.1974, 0.0157], ["Al", 0.1024, 0.3941, 0.4631], ["Al", 0.5324, 0.0032, 0.3524], ["Ga", 0.6187, 0.6806, 0.2846], ["Al", 0.884, 0.5065, 0.6318], ["Ga", 0.3756, 0.7553, 0.332], ["O", 0.3203, 0.9324, 0.6026], ["Al", 0.7959, 0.4511, 0.2902], ["Al", 0.7989, 0.3935, 0.7997], ["Al", 0.6798, 0.855, 0.4976], ["Ga", 0.195, 0.3927, 0.8855], ["O", 0.8763, 0.5407, 0.7763], ["Ga", 0.2781, 0.9337, 0.4497], ["Ga", 0.2032, 0.1885, 0.5171], ["Al", 0.1013, 0.7892, 0.2821], ["N", 0.3423, 0.877, 0.0273], ["O", 0.506, 0.6398, 0.8992], ["O", 0.0049, 0.1098, 0.3201], ["Ga", 0.9637, 0.8419, 0.5132], ["N", 0.3802, 0.0537, 0.7874], ["Al", 0.7857, 0.2916, 0.5504], ["N", 0.5698, 0.9774, 0.2033], ["Ga", 0.03, 0.3202, 0.6667], ["O", 0.5886, 0.8959, 0.6147], ["Al", 0.0672, 0.5185, 0.2854], ["N", 0.7472, 0.7546, 0.2359], ["O", 0.6097, 0.7196, 0.457], ["N", 0.5675, 0.3746, 0.0148], ["Al", 0.4204, 0.625, 0.7751], ["Al", 0.5509, 0.4121, 0.6753], ["O", 0.3832, 0.6367, 0.4401], ["Al", 0.7107, 0.1194, 0.3985], ["Al", 0.1512, 0.0716, 0.276], ["N", 0.95, 0.1119, 0.8914], ["O", 0.1983, 0.5295, 0.9621], ["N", 0.5626, 0.8759, 0.9964], ["O", 0.0431, 0.3626, 0.3293], ["Al", 0.1969, 0.6652, 0.9032], ["O", 0.7807, 0.415, 0.1477], ["O", 0.7349, 0.5803, 0.9653], ["Al", 0.5888, 0.7818, 0.7121], ["Al", 0.7482, 0.6051, 0.8176], ["O", 0.1583, 0.7266, 0.0288], ["O", 0.8115, 0.8471, 0.574], ["O", 0.1022, 0.3006, 0.976], ["Ga", 0.5742, 0.0475, 0.0644], ["Al", 0.1185, 0.5631, 0.6795], ["Al", 0.6929, 0.509, 0.4741], ["Ga", 0.5898, 0.5055, 0.9315], ["O", 0.6732, 0.5354, 0.3307], ["O", 0.008, 0.9905, 0.5281], ["O", 0.9656, 0.5695, 0.0411], ["O", 0.0241, 0.4914, 0.5817], ["Ga", 0.8081, 0.0524, 0.9208], ["O", 0.426, 0.905, 0.391], ["O", 0.3206, 0.7128, 0.8426], ["Al", 0.1062, 0.5833, 0.0836], ["O", 0.7815, 0.5796, 0.566], ["Al", 0.503, 0.6328, 0.5204], ["O", 0.9123, 0.555, 0.2896], ["O", 0.1246, 0.6463, 0.2247], ["Ga", 0.4852, 0.849, 0.1345], ["O", 0.4959, 0.6777, 0.6588], ["O", 0.4131, 0.4831, 0.7339], ["O", 0.1766, 0.1875, 0.1725], ["Ga", 0.514, 0.2235, 0.5415], ["O", 0.5582, 0.4932, 0.5405], ["Al", 0.8428, 0.4956, 0.0314], ["O", 0.8196, 0.8991, 0.9878], ["N", 0.2224, 0.7849, 0.3921], ["Al", 0.4385, 0.7917, 0.9255], ["N", 0.3147, 0.2822, 0.9008], ["O", 0.8218, 0.155, 0.4958], ["Al", 0.2329, 0.6425, 0.4707], ["O", 0.8565, 0.9895, 0.1802], ["O", 0.1028, 0.668, 0.79], ["N", 0.8686, 0.3449, 0.67], ["O", 0.2242, 0.1549, 0.6719], ["O", 0.9762, 0.7859, 0.1753], ["N", 0.0504, 0.2472, 0.5282], ["O", 0.9511, 0.8799, 0.7914], ["O", 0.0504, 0.9207, 0.0123], ["O", 0.4841, 0.8459, 0.7937], ["Al", 0.0646, 0.8038, 0.7341], ["Al", 0.0556, 0.9959, 0.8863], ["N", 0.5551, 0.1444, 0.4223], ["Al", 0.2466, 0.0097, 0.7083], ["Al", 0.8884, 0.7085, 0.2673], ["O", 0.1145, 0.4455, 0.1579], ["Al", 0.0748, 0.3054, 0.193], ["O", 0.1454, 0.5345, 0.4106], ["N", 0.7179, 0.7528, 0.7863], ["N", 0.6879, 0.9605, 0.3916], ["Ga", 0.3611, 0.0177, 0.9441], ["O", 0.9532, 0.232, 0.1333], ["O", 0.2457, 0.35, 0.5058], ["Ga", 0.7088, 0.3035, 0.04], ["N", 0.4417, 0.1279, 0.0301], ["Ga", 0.6913, 0.8439, 0.9196], ["Al", 0.1856, 0.8731, 0.0674], ["O", 0.783, 0.3877, 0.4319], ["O", 0.0507, 0.7489, 0.6012], ["Al", 0.8888, 0.1316, 0.2241], ["O", 0.706, 0.1376, 0.0189], ["O", 0.9757, 0.7761, 0.3752]]}, "run_times": ["r²SCAN and HSE06 on the channel's crystal in our DFT code (4 atoms): 11 s on 16 vCPUs (Intel Xeon).", "melt, quench and vibrations of the glass with PET-MAD, 6 runs (127 atoms): 2,342 to 5,694 s each on 4 vCPUs (AMD EPYC).", "r²SCAN relaxation of the glass in our DFT code, 6 runs (127 atoms): 128 to 380 s each on 16 vCPUs (AMD EPYC, Intel Xeon).", "levels of the glass in our DFT code, once with HSE06 and twice with dielectric-dependent PBE0, 6 runs (127 atoms): 164 to 456 s each on 16 vCPUs (AMD EPYC, Intel Xeon).", "melt and quench of the insulator on the channel with PET-MAD, 10 runs (314 atoms): 1,234 to 1,702 s each on 16 vCPUs (AMD EPYC).", "r²SCAN relaxation of the stack in our DFT code, 10 runs (404 atoms): 405 to 1,304 s each on 16 vCPUs (Intel Xeon)."]}